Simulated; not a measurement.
{"formula": "Pt6AuSn", "space_group": "P4/mmm", "property": "Mössbauer parameters", "of": {"nucleus": "197Au"}, "method": {"name": "r²SCAN", "program": "dft", "known_error": "Those of linear gold(I) were 11 to 38% too small, and those of square-planar gold(III) up to 1.9 mm/s off, most of all where the measured one is near zero."}, "notes": ["Spin–orbit coupling is left out, which can move the gradients at and beside Pt, Au and Sn. In our tests it moved some heavy elements' by next to nothing, and Bi's in Bi₂Se₃ by over half."], "values": {"sites": {"Au": {"isomer_shift_mm_per_s": null, "quadrupole_splitting_mm_per_s": 0.12, "Vzz_1e21_V_per_m2": 1.17, "asymmetry": 0, "Vzz_axis": "along c"}}}, "structure": {"cell": {"a": 4.002, "c": 8.007}, "sites": [["Pt", "1a", 0, 0, 0], ["Pt", "1b", 0, 0, 0.5], ["Pt", "4i", 0, 0.5, 0.2524], ["Au", "1c", 0.5, 0.5, 0], ["Sn", "1d", 0.5, 0.5, 0.5]], "relaxed_in": "r²SCAN", "starting_structure": "a calculated one from the Alexandria database"}, "ground_state": {"method": "r²SCAN", "program": "dft", "energy_above_hull_meV_per_atom": 50, "magnetic_order": "none"}, "notes_on_the_results": {"notes": ["The parameters are for atoms at rest. Velocities are for the γ ray of 77.3 keV. The splitting has the sign of eQVzz, for the ground level's tabulated quadrupole moment Q of +547 mb (Stone, IAEA, INDC(NDS)-0833, 2021).", "At Au the isomer shift comes out as −0.12 mm/s.", "At Au, a coarser mesh of k-points changes the quadrupole splitting by 0.01 mm/s.", "By Löwdin's projections in the DFT code, Au's d orbitals hold 9.66 electrons, and dxy + dx²−y² − (dxz + dyz)/2 − dz² is −0.02, with z along the axis of Vzz. These counts move charge from anions to cations, so they compare only between sites with like neighbours, and to about 0.03 electron. A positive imbalance makes Vzz more positive, but uneven p orbitals, which aren't counted, often outweigh it.", "The isomer shift is against a source in Pt, from the density at the nucleus by a straight line that is fitted to the measured shifts of 12 sites. It misses those by nearly a fifth of their range, so the shift isn't given as a value."]}, "run_times": {"this_property": ["r²SCAN single point with electric field gradients (8 atoms, 3,072 k-points): 69 s on 4 vCPUs (Intel Xeon).", "r²SCAN single point with electric field gradients on a coarser k-mesh as a check (8 atoms, 1,440 k-points): 25 s on 4 vCPUs (Intel Xeon).", "r²SCAN single point (8 atoms, 648 k-points): 18 s on 4 vCPUs (AMD EPYC).", "Together these used 7.5 vCPU-minutes."]}}